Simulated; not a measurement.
{"material": "amorphous SiO₂/largely crystalline HfO₂ with an oxide layer of 75% W and 25% Rb", "family": "dipole layers between amorphous silica and largely crystalline hafnia", "design": {"dopant": "W", "codopant": "Rb", "share": 25}, "added_cations_1e14_per_cm2": {"Rb": 1.81, "W": 5.44}, "method": "Learned potentials made this structure. NEP89 quenched the two films, and PET-MAD relaxed them, and then, with every mass set to 25 u, melted the middle of the stack at 5000 K, held it at 3200 K for 4.5 ps, cooled it to 1400 K in 9 ps and then to 100 K, and relaxed it. r²SCAN at 500 eV (PAW, Γ point, dipole correction) then relaxed it for up to 12 steps, towards 0.12 eV/Å. Atoms tagged 0 stayed where the potentials put them, and those tagged 2 moved as one body. The undoped stacks' and crystalline oxides' values were calculated beforehand in the DFT code, with the same PAW files. A threshold shift is the vacuum step of a blank, which is the same stack with a layer of HfO₂, less this stack's.", "check_against_measurements": "This method missed its check: for six elements, differences between mean shifts were 0.32 V off, where 0.25 was allowed and predicting no change gives 0.44. That supports a large change's direction, and not its size. The other quantities are unchecked. No measured shift was compared for Rb. No measured shift was compared for W.", "limits": "There is no silicon channel, gate metal or fixed charge, and the layer was put at the interface by hand. The potentials have no explicit long-range electrostatics. PET-MAD's energies favour large dipoles more than r²SCAN's do, so it probably exaggerates differences between layers. The slab's free faces can set its gap. The melt's height is fixed by an assumed volume for each oxide, which the added thickness mostly repeats.", "note": "This is one small glass. Its step scatters from glass to glass by 0.6 to 1.2 V, depending on the layer, so only the mean of many is a prediction. A state's shares are as the DFT code divides it among the atoms, and another division would give other shares.", "zero_of_the_shifts": "The blank only adds HfO₂ to HfO₂, which should shift nothing, yet its vacuum step lies 0.26 ± 0.05 V from that of the stack with no layer, for an unknown cause. So the zero of these shifts is unsure by about that much, and those from the blank were mostly more negative than the measured ones.", "threshold_shift_of_all_cells_V": {"mean": -0.943, "standard_error": 0.091, "cells": 125, "mean_from_the_stack_with_no_layer": -0.665}, "r2SCAN": {"vacuum_step_hafnia_less_silica_eV": -2.481, "slab_gap_eV": 2.364, "highest_filled_state_shares": {"O": 0.94, "Si": 0.06, "Hf": 0.0, "W": 0.0, "Rb": 0.0}, "lowest_empty_state_shares": {"O": 0.41, "Si": 0.0, "Hf": 0.03, "W": 0.56, "Rb": 0.0}, "threshold_shift_V": 0.586, "largest_force_left_eV_per_angstrom": 0.096, "dopants": {"Rb": {"effective_coordination_number": 6.79, "oxygen_bond_angstrom": 3.086, "share_of_its_oxygens_on_Si": 0.46, "share_of_its_oxygens_on_Hf": 0.0}, "W": {"effective_coordination_number": 3.86, "oxygen_bond_angstrom": 1.799, "share_of_its_oxygens_on_Si": 0.04, "share_of_its_oxygens_on_Hf": 0.43}}, "Si_O_Si_bridges": 47, "oxygens_on_one_Si": 2, "O_O_bonds": 0}, "structure_from_the_learned_potentials": {"cell_angstrom": [10.5, 10.5, 31.0], "elements": "O O O O Si Si O Si Si Si Si O O Si O O O O Si O O O Si O O O Si Si O Si Si Si Si O O O O Si O O O Si O Si O O O O Si O O O O O O Si Si O Si O O O O O Si O O O O Si O O Hf O O O O O O O O O O O O O O Hf O Hf O Hf O O Hf O O O O O Hf Hf O Hf O O O O O Hf O Hf Hf Hf O Hf O Hf O Hf O O O O O O Hf Hf Hf O Hf O O O Hf Hf Hf O O O O Hf Hf O O W O O O O O W O W O O Rb W O O Rb O O O O O W W O O O", "tags": "111001101011111101001001001001000101011101111011100000110100111010100101112111121122211222112212121121212222222112221212121211122212112121121112111111111111111111111111111", "positions_angstrom": [[1.096, 3.619, 10.939], [9.017, 5.557, 11.912], [1.11, 4.999, 13.126], [1.158, 9.436, 7.526], [10.282, 9.322, 8.332], [6.615, 6.014, 13.828], [2.879, 10.469, 12.858], [3.871, 9.848, 6.84], [0.702, 3.521, 12.512], [7.702, 5.45, 6.792], [3.608, 0.318, 9.706], [4.339, 6.83, 11.112], [1.198, 6.262, 10.807], [8.108, 6.877, 11.755], [4.736, 8.631, 13.062], [9.653, 3.272, 12.85], [6.388, 6.367, 6.592], [0.314, 7.796, 12.551], [8.786, 3.986, 9.185], [4.925, 8.612, 6.67], [10.206, 4.741, 9.147], [4.45, 1.598, 9.162], [5.206, 7.167, 7.353], [0.3, 10.303, 12.132], [5.641, 7.363, 8.918], [8.546, 9.056, 5.752], [4.186, 7.144, 12.675], [4.771, 2.083, 7.648], [7.656, 3.997, 6.057], [1.053, 4.895, 9.965], [1.164, 9.407, 5.914], [3.706, 4.853, 8.248], [9.131, 0.048, 6.155], [4.894, 4.933, 9.395], [3.899, 6.18, 7.313], [8.177, 3.59, 10.598], [9.299, 10.493, 7.785], [8.28, 3.915, 12.247], [5.549, 0.599, 12.996], [5.03, 6.086, 13.557], [9.624, 7.906, 7.872], [10.263, 8.894, 11.449], [2.628, 7.089, 12.961], [5.785, 2.149, 12.503], [4.496, 10.051, 10.828], [0.422, 7.996, 5.506], [2.224, 0.768, 10.473], [6.861, 6.313, 10.874], [5.463, 6.294, 10.091], [3.931, 3.467, 7.416], [6.352, 2.299, 7.516], [4.395, 0.877, 6.605], [0.125, 0.099, 5.448], [2.744, 9.601, 5.655], [7.337, 2.414, 12.543], [1.674, 0.72, 12.027], [9.46, 7.758, 6.236], [8.731, 8.317, 11.285], [7.792, 2.586, 6.862], [8.871, 6.288, 6.016], [7.254, 4.623, 13.411], [4.575, 2.977, 12.094], [7.429, 7.263, 13.21], [8.246, 1.367, 5.873], [4.403, 10.081, 12.442], [8.867, 2.793, 8.074], [1.432, 2.096, 12.851], [2.251, 5.004, 8.947], [7.91, 5.144, 8.397], [1.255, 6.459, 12.404], [3.472, 9.816, 8.428], [0.152, 9.199, 9.898], [2.066, 2.684, 19.858], [8.756, 9.785, 17.915], [1.461, 9.496, 25.549], [6.201, 8.938, 17.228], [0.489, 9.452, 21.731], [2.775, 0.705, 20.042], [5.678, 5.958, 21.688], [6.704, 5.997, 25.551], [5.733, 9.504, 21.804], [9.677, 7.26, 17.01], [1.776, 7.745, 23.732], [9.519, 9.5, 25.499], [9.515, 6.004, 25.506], [5.168, 10.076, 19.478], [3.283, 4.389, 19.975], [5.556, 0.748, 25.12], [4.306, 4.255, 23.539], [8.148, 6.001, 24.029], [1.511, 4.278, 15.943], [4.517, 7.726, 21.466], [4.306, 0.748, 23.534], [7.032, 4.25, 23.736], [7.168, 5.967, 20.272], [7.031, 0.749, 23.735], [0.448, 5.996, 21.675], [4.262, 6.008, 25.497], [8.392, 6.139, 21.894], [6.007, 4.339, 19.778], [5.56, 4.249, 25.123], [4.382, 0.66, 21.364], [7.03, 7.749, 23.738], [4.65, 4.14, 21.391], [1.779, 0.748, 23.732], [9.558, 0.749, 23.545], [9.518, 2.499, 25.5], [6.705, 9.499, 25.552], [1.776, 4.251, 23.726], [2.894, 9.497, 24.015], [4.263, 9.5, 25.488], [9.63, 0.716, 21.438], [1.772, 9.479, 20.167], [0.313, 0.747, 25.126], [9.557, 4.251, 23.546], [5.556, 7.748, 25.124], [3.435, 2.52, 18.156], [0.314, 4.248, 25.127], [8.559, 7.866, 19.82], [0.311, 7.746, 25.13], [8.519, 4.366, 20.003], [1.46, 5.994, 25.55], [7.907, 0.707, 20.227], [1.461, 2.501, 25.543], [3.219, 2.516, 21.812], [0.453, 2.285, 21.259], [7.315, 2.668, 19.898], [2.896, 5.999, 24.018], [8.146, 9.499, 24.028], [4.263, 2.5, 25.488], [9.934, 4.139, 21.404], [6.705, 2.499, 25.547], [0.931, 2.024, 18.259], [8.425, 9.384, 21.911], [8.148, 2.499, 24.026], [9.83, 7.71, 21.525], [2.895, 2.5, 24.013], [5.678, 2.269, 21.195], [6.076, 1.848, 18.418], [9.558, 7.746, 23.546], [0.792, 4.311, 19.88], [1.916, 5.985, 20.174], [7.082, 9.411, 20.322], [4.305, 7.747, 23.536], [4.704, 6.742, 17.619], [2.599, 5.433, 16.578], [3.144, 6.135, 21.858], [0.917, 9.261, 17.854], [4.325, 4.518, 16.624], [8.702, 2.212, 18.271], [7.302, 6.14, 18.146], [4.798, 8.69, 18.203], [5.931, 7.674, 19.863], [9.978, 1.04, 17.894], [8.464, 2.549, 21.841], [6.539, 3.874, 16.93], [7.484, 10.297, 15.012], [4.962, 2.626, 17.255], [3.15, 9.434, 21.858], [2.627, 6.794, 15.528], [1.602, 9.347, 15.13], [10.058, 0.814, 16.175], [3.509, 9.382, 17.31], [3.226, 7.903, 19.81], [10.457, 0.093, 19.654], [0.549, 7.68, 19.784], [9.895, 8.392, 18.262], [6.086, 5.635, 17.005], [1.924, 6.027, 18.128], [4.897, 1.579, 15.899], [6.705, 6.287, 15.459]]}, "structure_after_r2SCAN": {"cell_angstrom": [10.5, 10.5, 31.0], "elements": "O O O O Si Si O Si Si Si Si O O Si O O O O Si O O O Si O O O Si Si O Si Si Si Si O O O O Si O O O Si O Si O O O O Si O O O O O O Si Si O Si O O O O O Si O O O O Si O O Hf O O O O O O O O O O O O O O Hf O Hf O Hf O O Hf O O O O O Hf Hf O Hf O O O O O Hf O Hf Hf Hf O Hf O Hf O Hf O O O O O O Hf Hf Hf O Hf O O O Hf Hf Hf O O O O Hf Hf O O W O O O O O W O W O O Rb W O O Rb O O O O O W W O O O", "tags": "111001101011111101001001001001000101011101111011100000110100111010100101112111121122211222112212121121212222222112221212121211122212112121121112111111111111111111111111111", "positions_angstrom": [[1.155, 3.566, 10.954], [8.996, 5.48, 11.962], [1.11, 4.912, 13.175], [1.158, 9.436, 7.526], [10.282, 9.322, 8.332], [6.627, 5.797, 13.951], [2.907, 10.37, 12.896], [3.871, 9.848, 6.84], [0.737, 3.442, 12.517], [7.702, 5.45, 6.792], [3.639, 0.301, 9.715], [4.326, 6.77, 11.163], [1.281, 6.19, 10.878], [8.094, 6.807, 11.888], [4.759, 8.548, 13.089], [9.682, 3.184, 12.812], [6.388, 6.367, 6.592], [0.392, 7.736, 12.573], [8.786, 3.986, 9.185], [4.925, 8.612, 6.67], [10.208, 4.73, 9.222], [4.45, 1.598, 9.162], [5.206, 7.167, 7.353], [0.332, 10.24, 12.163], [5.641, 7.363, 8.918], [8.546, 9.056, 5.752], [4.22, 7.045, 12.735], [4.771, 2.083, 7.648], [7.656, 3.997, 6.057], [1.086, 4.854, 9.995], [1.164, 9.407, 5.914], [3.706, 4.853, 8.248], [9.131, 0.048, 6.155], [4.896, 4.944, 9.402], [3.899, 6.18, 7.313], [8.146, 3.578, 10.58], [9.299, 10.493, 7.785], [8.291, 3.804, 12.228], [5.594, 0.482, 13.042], [5.065, 6.013, 13.651], [9.624, 7.906, 7.872], [10.272, 8.836, 11.496], [2.675, 6.952, 13.118], [5.853, 2.013, 12.506], [4.536, 10.026, 10.839], [0.422, 7.996, 5.506], [2.258, 0.705, 10.514], [6.836, 6.365, 10.957], [5.466, 6.303, 10.108], [3.931, 3.467, 7.416], [6.352, 2.299, 7.516], [4.395, 0.877, 6.605], [0.125, 0.099, 5.448], [2.744, 9.601, 5.655], [7.402, 2.272, 12.476], [1.71, 0.644, 12.066], [9.46, 7.758, 6.236], [8.728, 8.265, 11.489], [7.792, 2.586, 6.862], [8.871, 6.288, 6.016], [7.233, 4.446, 13.396], [4.637, 2.868, 12.178], [7.472, 7.075, 13.42], [8.246, 1.367, 5.873], [4.43, 10.001, 12.452], [8.867, 2.793, 8.074], [1.48, 2.03, 12.876], [2.251, 5.004, 8.947], [7.91, 5.144, 8.397], [1.304, 6.377, 12.472], [3.472, 9.816, 8.428], [0.075, 9.145, 9.924], [2.152, 1.899, 20.156], [8.835, 9.022, 18.214], [1.537, 8.706, 25.87], [6.262, 8.234, 17.547], [0.559, 8.667, 22.078], [2.848, -0.074, 20.367], [5.743, 5.172, 21.976], [6.779, 5.207, 25.873], [5.803, 8.708, 22.139], [9.709, 6.449, 17.37], [1.851, 6.955, 24.053], [9.594, 8.71, 25.82], [9.591, 5.214, 25.828], [5.259, 9.35, 19.825], [3.361, 3.618, 20.321], [5.632, -0.042, 25.441], [4.382, 3.465, 23.86], [8.224, 5.211, 24.351], [1.542, 3.654, 16.152], [4.586, 6.937, 21.781], [4.381, -0.042, 23.855], [7.107, 3.46, 24.057], [7.222, 5.181, 20.545], [7.106, -0.041, 24.057], [0.504, 5.202, 21.978], [4.337, 5.218, 25.818], [8.439, 5.364, 22.192], [6.084, 3.542, 20.097], [5.635, 3.459, 25.445], [4.462, -0.13, 21.684], [7.105, 6.959, 24.059], [4.734, 3.337, 21.709], [1.854, -0.042, 24.053], [9.634, -0.041, 23.867], [9.593, 1.709, 25.822], [6.78, 8.709, 25.873], [1.852, 3.461, 24.047], [2.969, 8.707, 24.337], [4.338, 8.71, 25.81], [9.705, -0.071, 21.754], [1.848, 8.7, 20.513], [0.389, -0.043, 25.448], [9.633, 3.461, 23.868], [5.631, 6.958, 25.445], [3.521, 1.839, 18.455], [0.39, 3.458, 25.448], [8.635, 7.092, 20.124], [0.387, 6.956, 25.451], [8.59, 3.583, 20.301], [1.536, 5.204, 25.871], [7.964, -0.074, 20.552], [1.536, 1.711, 25.864], [3.302, 1.726, 22.135], [0.52, 1.487, 21.562], [7.392, 1.88, 20.17], [2.972, 5.209, 24.34], [8.222, 8.709, 24.349], [4.339, 1.71, 25.809], [9.995, 3.346, 21.714], [6.78, 1.709, 25.869], [1.024, 1.177, 18.591], [8.493, 8.594, 22.233], [8.224, 1.709, 24.347], [9.893, 6.919, 21.84], [2.971, 1.71, 24.335], [5.751, 1.468, 21.477], [6.168, 1.176, 18.621], [9.634, 6.956, 23.867], [0.868, 3.514, 20.198], [1.976, 5.19, 20.479], [7.158, 8.628, 20.662], [4.381, 6.957, 23.857], [4.726, 6.064, 17.867], [2.617, 4.796, 16.824], [3.194, 5.385, 22.175], [0.983, 8.47, 18.109], [4.352, 3.877, 16.86], [8.802, 1.418, 18.592], [7.271, 5.412, 18.386], [4.862, 7.985, 18.529], [5.997, 6.915, 20.174], [10.053, 0.226, 18.189], [8.54, 1.765, 22.158], [6.559, 3.238, 17.082], [7.342, 9.701, 15.16], [5.018, 1.975, 17.502], [3.216, 8.649, 22.181], [2.6, 6.195, 15.819], [1.911, 8.958, 15.32], [10.139, 0.074, 16.468], [3.591, 8.721, 17.654], [3.32, 7.163, 20.11], [10.514, -0.741, 19.974], [0.632, 6.918, 20.11], [9.976, 7.622, 18.57], [6.099, 5.005, 17.156], [1.98, 5.271, 18.439], [4.895, 0.922, 16.157], [6.692, 5.758, 15.622]]}, "run_times": ["melt and quench of 2 cells with the learned potential PET-MAD, 64 runs (171 atoms): 2,789 to 5,677 s each on 4 vCPUs (AMD EPYC, Intel Xeon).", "r²SCAN relaxation, 128 runs (171 atoms): 146 to 1,477 s each on 16 vCPUs (AMD EPYC, Intel Xeon).", "HSE06 single point, 4 runs (171 atoms): 483 to 1,180 s each on 16 vCPUs (AMD EPYC, Intel Xeon)."]}